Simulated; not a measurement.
{"formula": "Sr2LaSe3", "space_group": "P-3m1", "property": "electric field gradients and quadrupole couplings", "method": {"name": "r²SCAN+rVV10", "program": "dft", "known_error": "In our tests on 74 crystals, 83 quadrupole couplings of various elements lay typically 10% from the measured ones, and within 25% four times in five, though small ones can be far off."}, "notes": ["The gradients are for atoms at rest. Vzz is the tensor's principal value of largest size. A coupling is the size of eQVzz/h, for the isotope's tabulated quadrupole moment Q (Stone, IAEA, INDC(NDS)-0833, 2021). A site's number counts its element's sites in the structure's order."], "caution": "Some of these results are doubtful; see the notes after them.", "structure": {"cell": {"a": 4.342, "c": 10.802}, "sites": [["Sr", "2d", "1/3", "2/3", 0.3329], ["La", "1a", 0, 0, 0], ["Se", "1b", 0, 0, 0.5], ["Se", "2d", "1/3", "2/3", 0.8361]], "relaxed_in": "r²SCAN+rVV10", "starting_structure": "a calculated one from the Open Quantum Materials Database"}, "values": {"sites": {"Sr": {"Vzz_1e21_V_per_m2": -0.42, "asymmetry": 0.0, "isotope": "87Sr", "quadrupole_coupling_size_MHz": 3.13, "highest_NQR_line_MHz": 0.522}, "La": {"Vzz_1e21_V_per_m2": -0.03}, "Se1": {"Vzz_1e21_V_per_m2": 1.26, "asymmetry": 0.0}, "Se2": {"Vzz_1e21_V_per_m2": -0.43, "asymmetry": 0.0}}}, "ground_state": {"method": "r²SCAN+rVV10", "program": "dft", "energy_above_hull_meV_per_atom": 34, "magnetic_order": "none"}, "notes_on_the_results": {"notes": ["At La, a coarser mesh of k-points changes the gradient by 25%.", "At Sr, Se1 and Se2, a coarser mesh of k-points may change the gradient by up to a quarter, or by 0.04 × 10²¹ V/m² where it is small.", "At La the asymmetry comes out as 0.00, with Vzz along c, and 139La's coupling and highest NQR line as 0.14 and 0.03 MHz. Only Vzz is given as a value, and it shows only that the gradient is near zero, since in a metal so small a one may be mostly the k-mesh's noise."]}, "run_times": {"this_property": ["r²SCAN+rVV10 single point with electric field gradients, 2 runs (6 atoms): 7 s (1,125 k-points) and 15 s (2,888 k-points) on 16 vCPUs (AMD EPYC)."]}}